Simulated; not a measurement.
{"step": "C2H4* → 2 CH2*", "face": "δ-Ni₂Si(100)", "about": "Part of a network of reactions for the thermal atomic layer deposition of Ni2Si on itself. The slab was cut from the crystal at rev-vdW-DF2's lattice (a = 5.016, b = 3.715, c = 7.040 Å), and is 6.9 Å thick, with its lowest 44% of atoms held and Ni outermost. In rev-vdW-DF2 it had the lowest surface energy, by only 1 to 3%, of 57 endings of 9 low-index faces that aren't polar, each in its smallest cell, at chemical potentials midway between those of the film's equilibria with its two neighbouring solids. In rev-vdW-DF2's tests of this slab with Cl, CO and an adatom, a finer k-mesh than the energies' moved an energy of adsorption by up to 0.007 eV (0.5%), a wider cell (where the site was the same) by 0.009 eV (0.7%), and more held layers by 0.07 eV (5.0%), where the percentages are of those energies' mean size. The film is taken to be this form of the crystal, though it may grow in another, or be amorphous.", "method": "Plane-wave PAW DFT in our DFT code. rev-vdW-DF2 made the structures and vibrations, from starts that learned potentials proposed, and r²SCAN+rVV10, optB88-vdW and RPBE are single points on those structures. optB88-vdW is close kin to rev-vdW-DF2, so their agreement shows little, and RPBE has no dispersion, so it binds large fragments too weakly. A star marks what is adsorbed. Each fragment is alone in its cell on a clean face, where a film that grows is crowded and rough. Energies are electronic, with no zero-point energy unless they say so. The slab is Ni48Si24, with its lowest 32 atoms held, in a cell of 1.05 nm² by 22.5 Å, with a dipole correction. Its k-mesh is 2×2 shifted for structures and 3×3 for energies, which are extrapolated from a Gaussian smearing of 0.2 eV. Each energy had a search for lower electronic states. rev-vdW-DF2's also tested for a magnet, and the other methods have spin only where it found one. Wavenumbers are with the slab held still, so by the reduced mass the stretch of a bond to one of its atoms is too low, by up to about half where that atom is much the lighter. Reactants and products are each at their lowest found, and apart, from runs that aren't among those timed here. Free molecules and solids were relaxed in rev-vdW-DF2 too, in cells and meshes of their own, and each method has one cutoff for them and the slab. Atoms count as bonded within 1.22 times the sum of their covalent radii plus 0.1 Å, and hollows of different stacking aren't told apart.", "search": "The learned potential PET-MAD began 18 scans and 40 guesses with the bonds half made, and refined the lowest, which it also tried at 24 other places. Another learned potential climbed from 32 copies of the lowest tops. DFT tried 3 of the lowest paths, and a lower one may exist. Moves between sites and conformers are taken to be faster than the step. One calculator jumped between all these structures, which is the likely cause of any warning on its trajectory's energy.", "known_errors": ["Against 15 barriers of small molecules on Ru, Rh, Ir and NiAl, derived from measurements (three are those of functionals that match molecular beams, one of them RPBE), the mean absolute error was 0.41 eV (46% of the mean size) in rev-vdW-DF2, 0.50 (55%) in r²SCAN+rVV10, 0.35 (39%) in optB88-vdW and 0.16 (18%) in RPBE. On average rev-vdW-DF2 put the 7 from the gas 0.56 eV (77%) too low, the 5 splittings on the surface 0.29 eV (31%) too low and the 3 recombinations 0.28 eV (22%) too high. In rev-vdW-DF2, 29 differences between them of over 0.2 eV (0.87 on average) were 58% off, and 86% had the right sign. So rev-vdW-DF2 missed our pass mark (0.2 eV and 25%, with differences under 50% off and 85% right in sign). RPBE met it. Trends between faces are barely tested. No measured case had a halogen, a precursor or a large ligand, or was on Mo or a silicide.", "A random 162 steps were searched again on PET-MAD alone, about three times as hard and from another seed. In rev-vdW-DF2 its top was over 0.1 eV lower (about 14% of a typical barrier) in 24, and that much higher in 11. Only 10 of the lower ones were converged saddles that lead to the products, and those were at most 0.5 eV lower.", "As a test of the program alone, VASP made r²SCAN+rVV10 single points on the same structures for 1099 steps of smaller fragments without spin. Its barriers differed from our DFT code's by a mean 0.004 eV (0.6% of their mean size), and by at most 0.03."], "outcome": "The top is a saddle that was converged on DFT's forces, with a negative curvature along its mode. DFT relaxations from its two sides gave the structures before and after it. Those could stop at 0.05 eV/Å, so either may be a shelf and no true minimum.", "top_above_the_reactants_eV": {"r²SCAN+rVV10": 1.72, "optB88-vdW": 1.87, "RPBE": 2.01}, "top_above_the_free_molecule_eV": {"r²SCAN+rVV10": 0.19, "optB88-vdW": 0.55, "RPBE": 1.23, "signs": "agree"}, "reaction_energy_eV": {"rev-vdW-DF2": 1.03, "r²SCAN+rVV10": 0.94, "optB88-vdW": 1.03, "RPBE": 1.13, "range": "0.19 eV, 18% of their mean size (0.09 eV without RPBE)", "signs": "agree"}, "rates": {"about": "By transition-state theory, at kT/h over the highest in free energy of the top and the two sides, with no tunnelling, diffusion or count of equivalent paths. Where two fragments meet, a constant is per site, and is to be multiplied by both coverages. The adsorbate's atoms vibrate harmonically on a rigid slab, with imaginary modes and those under 50 cm⁻¹ raised to that, which understates the entropy of what is loosely bound.", "°C": [200, 300, 400], "forward": {"rev-vdW-DF2_zero_point_change_to_the_top_eV": -0.13, "rev-vdW-DF2_prefactor_over_the_top_at_300_°C_per_s": "6.2e+11", "log10_rate_constant_per_s": {"rev-vdW-DF2": [-5.9, -2.8, -0.6], "r²SCAN+rVV10": [-5.2, -2.2, -0.1], "optB88-vdW": [-6.8, -3.6, -1.2], "RPBE": [-8.3, -4.8, -2.3], "range": [3.1, 2.6, 2.2], "range_without_RPBE": [1.6, 1.4, 1.1]}}, "backward": {"rev-vdW-DF2_zero_point_change_to_the_top_eV": -0.02, "rev-vdW-DF2_prefactor_over_the_top_at_300_°C_per_s": "4.8e+12", "log10_rate_constant_per_s": {"rev-vdW-DF2": [4.9, 6.2, 7.2], "r²SCAN+rVV10": [4.5, 5.9, 6.9], "optB88-vdW": [3.8, 5.4, 6.5], "RPBE": [3.4, 5.1, 6.2], "range": [1.5, 1.1, 1.0], "range_without_RPBE": [1.1, 0.8, 0.7]}}, "from_the_gas": {"about": "Of an ideal gas that is trapped at every collision, and then either leaves or takes this step, on 15 sites a nm².", "collisions_per_site_and_s_at_10_Pa": [15000.0, 14000.0, 13000.0], "log10_chance_per_collision": {"rev-vdW-DF2": [-8.1, -7.4, -6.8], "r²SCAN+rVV10": [-5.7, -5.3, -5.1], "optB88-vdW": [-9.5, -8.5, -7.7], "RPBE": [-16.7, -14.4, -12.8], "range": [11.0, 9.1, 7.7], "range_without_RPBE": [3.8, 3.2, 2.6]}}}, "in_rev-vdW-DF2": {"apart": {"C2H4*": "C to 1 Ni (×2)", "CH2*": "C to 1 Ni and 1 Si"}, "along_the_path": {"before": {"eV_against_the_top_on_the_structures_mesh": -1.8, "parting_C1–C4_Å": 1.4, "bonded": "C to 1 Ni (×2)"}, "top": {"eV_against_the_top_on_the_structures_mesh": 0.0, "parting_C1–C4_Å": 2.07, "bonded": "C to 1 Ni and 1 Si; C to 2 Ni and 1 Si"}, "after": {"eV_against_the_top_on_the_structures_mesh": -0.53, "parting_C1–C4_Å": 2.89, "bonded": "C to 1 Ni and 1 Si; C to 2 Ni and 1 Si"}}, "at_the_top": {"bonds_to_the_slab_Å": {"C1–Ni(s)": [1.95], "C1–Si(s)": [1.98], "C4–Ni(s)": [1.92, 2.26], "C4–Si(s)": [2.2]}, "own_bonds_Å": {"C1–H2": 1.1, "C1–H3": 1.09, "C4–H5": 1.13, "C4–H6": 1.1}, "bader_charge_e": -1.01, "bader_charges_e": {"C1": -0.7, "H2": 0.05, "H3": 0.06, "C4": -0.5, "H5": 0.01, "H6": 0.07}, "work_function_eV": {"clean": 4.95, "with_it": 4.52}, "d_band_centre_of_the_bonded_atoms_when_clean_eV": -1.33, "largest_move_of_a_slab_atom_Å": 0.17, "wavenumbers_cm-1": "442i 168 232 282 502 536 593 628 766 838 905 979 1300 1326 2573 2975 2994 3055", "structure_Å": "C1 0.00 0.00 1.20; H2 0.56 -0.51 1.99; H3 -1.04 0.18 1.50; C4 0.29 2.05 1.18; H5 -0.80 2.16 1.46; H6 0.89 2.40 2.03; Si(s) -0.20 -0.86 -0.58; Ni(s) 1.30 0.88 0.04; Si(s) 0.91 3.02 -0.70; Ni(s) -1.25 3.25 0.05"}}, "notes": ["No barrier was sought between the gas and its adsorbed state."], "run_times": ["a search for a fragment's poses with the learned potential PET-MAD (78 atoms): 220 s on 16 vCPUs (AMD EPYC).", "a search for a step's saddles with the learned potential PET-MAD (78 atoms): 1,043 s on 16 vCPUs (AMD EPYC).", "rev-vdW-DF2 search for a saddle and its ends in our DFT code, with the learned potential PET-MAD choosing the steps, 2 runs (78 atoms): 364 to 548 s each on 16 vCPUs (AMD EPYC).", "rev-vdW-DF2 relaxation of a slab in our DFT code (72 atoms): 23 s on 16 vCPUs (AMD EPYC).", "rev-vdW-DF2 single point on a slab in our DFT code, with a search for lower electronic states, 3 runs (72 to 78 atoms): 21 to 295 s each on 16 vCPUs (AMD EPYC).", "r²SCAN+rVV10 single point on a slab in our DFT code, with a search for lower electronic states, 2 runs (72 to 78 atoms): 89 to 106 s each on 16 vCPUs (AMD EPYC).", "optB88-vdW single point on a slab in our DFT code, with a search for lower electronic states, 2 runs (72 to 78 atoms): 32 to 44 s each on 16 vCPUs (AMD EPYC).", "RPBE single point on a slab in our DFT code, with a search for lower electronic states, 2 runs (72 to 78 atoms): 26 to 31 s each on 16 vCPUs (AMD EPYC).", "searches for saddles and their ends with a learned potential, and not DFT (78 atoms): 27 s on one shared H100.", "rev-vdW-DF2 force constants of an adsorbate by finite differences in our DFT code (78 atoms): 818 s on 16 vCPUs (Intel Xeon)."]}